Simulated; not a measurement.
{"formula": "Nb3Ge", "space_group": "Pm-3n", "property": "relaxed structure and ground state", "method": {"name": "r²SCAN0", "program": "dft", "in_general": "The crystal is relaxed with density functional theory in a plane-wave PAW code, using r²SCAN0, a hybrid of r²SCAN with a quarter of exact exchange, with spin. DFT starts from a learned potential's guess (PET-MAD or PET-OMat) where that lies near the starting structure, and from the starting structure too where the guess goes far. A few collinear magnetic orders are tried wherever a moment survives, and the relaxation keeps the starting symmetry unless such an order lowers it. All this is at 0 K, for perfectly ordered crystals, without zero-point energy, spin–orbit coupling, a Hubbard U or long-range dispersion forces. Here r²SCAN relaxes each crystal first and searches its magnetic orders. r²SCAN0 then relaxes it again on a coarser k-mesh, and its energy is corrected to the usual mesh by the change that r²SCAN shows between the two. In HSE06, where we tested it, that leaves an error of about 2 meV per atom in an insulator, and up to 20 in a metal. Where both functionals give a crystal no moments and a gap of over 0.15 eV, and r²SCAN shows that the coarser mesh displaces its structure, that is corrected in the same way."}, "notes": ["r²SCAN0 began from r²SCAN's result, and ran on a coarser k-mesh. Its energy is corrected to the usual mesh by the change that r²SCAN shows between the two, which in a metal leaves it uncertain by 5 to 20 meV per atom."], "values": {"volume_Å3_per_atom": 16.8, "density_g_per_cm3": 8.68, "formation_energy_eV_per_atom": -0.435, "band_gap_eV": 0.0, "magnetic_order": "ferromagnetic", "net_spin_moment_μB_per_formula_unit": 0.71, "largest_atomic_spin_moment_μB": 0.12}, "structure": {"cell": {"a": 5.122}, "sites": [["Nb", "6c", 0.25, 0, 0.5], ["Ge", "2a", 0, 0, 0]], "relaxed_in": "r²SCAN0", "starting_structure": "a calculated one from the Materials Project", "before_relaxation": {"space_group": "Pm-3n", "cell": {"a": 5.172}, "sites": [["Nb", "6c", 0.25, 0, 0.5], ["Ge", "2a", 0, 0, 0]]}}, "notes_on_the_results": {"notes": ["Relaxed Nb₃Ge: space group Pm-3n, 8 atoms in the primitive cell, 16.80 Å³ per atom, 8.68 g/cm³", "Neighbours: Nb has 10 Nb (2 at 2.56 and 8 at 3.14 Å) and 4 Ge at 2.86 Å. Ge has 12 Nb at 2.86 Å [icosahedron].", "Formation energy: −0.435 eV per atom, from bcc Nb (space group Im-3m) and Ge (space group Fd-3m).", "Magnetism: ferromagnetic, with a net moment of 0.71 μB per formula unit (μ₀M = 0.123 T). The moments within atomic spheres, whose radii are about 0.4 of each atom's shortest bond and so grow with it, are Nb 0.12 μB. This order is the lowest that a search in r²SCAN found from seven collinear starts. In r²SCAN itself, the best order with opposed spins lies 1.5 meV per Nb above parallel spins.", "r²SCAN had relaxed the crystal to 17.04 Å³ per atom.", "Band gap (r²SCAN0): none, so it is a metal."]}, "run_times": {"this_calculation": ["r²SCAN single point, 12 runs: from 4 s (8 atoms, 5×5×5 k-mesh) to 34 s (16 atoms, 128 k-points, spin-polarised, light settings) on 4 vCPUs (Intel Xeon), summing to 2.8 min.", "r²SCAN single point, 2 runs (16 atoms, 128 k-points, spin-polarised, light settings): 6 to 9 s each on 16 vCPUs.", "r²SCAN relaxation (8 atoms, 7×7×7 k-mesh, spin-polarised, 4 steps): 6 s on 16 vCPUs (AMD EPYC).", "r²SCAN0 single point, 2 runs (8 atoms, 5×5×5 k-mesh): 47 s and 2.2 min (spin-polarised) on 16 vCPUs.", "r²SCAN0 relaxation, 2 runs (8 atoms, 5×5×5 k-mesh, 5 steps): 3.3 min and 4.4 min (spin-polarised) on 16 vCPUs.", "Together these used 3.1 vCPU-hours."]}}